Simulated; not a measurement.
{"formula": "K2Li4AsP", "space_group": "Pmm2", "property": "spin–orbit splittings at the band edges", "method": {"name": "r²SCAN with spin–orbit coupling", "program": "dft", "known_error": "In our tests on 11 semiconductors with no atom heavier than tellurium, r²SCAN's split-off energies were typically 5% under the measured ones (in Carrier and Wei, arXiv:cond-mat/0403409), while its gaps are usually too narrow, and its spin splittings have had only one test against measurement (Sakano et al., arXiv:1205.3005)."}, "notes": ["The bands, and so the gap, were made self-consistent with spin–orbit coupling, with no atom moved.", "The remaining notes are on the crystal's structure and ground state.", "The gap in r²SCAN is typically 20 to 30% too narrow, by our tests."], "structure": {"cell": {"a": 4.381, "b": 6.604, "c": 6.213}, "sites": [["K", "1a", 0, 0, 0], ["K", "1d", 0.5, 0.5, 0.1963], ["Li", "2g", 0, 0.1909, 0.4978], ["Li", "2h", 0.5, 0.3007, 0.688], ["As", "1b", 0, 0.5, 0.7563], ["P", "1c", 0.5, 0, 0.4391]], "relaxed_in": "r²SCAN", "starting_structure": "a calculated one from the Open Quantum Materials Database"}, "values": {"r²SCAN_gap_without_the_coupling_eV": 1.3, "r²SCAN_gap_with_the_coupling_eV": 1.3, "valence_top_at": "Γ", "conduction_bottom_at": "Γ", "valence_spin_splitting_meV": 0, "valence_spin_splitting_coefficient_α_eV_Å": "under 0.05", "conduction_spin_splitting_meV": 0, "conduction_spin_splitting_coefficient_α_eV_Å": "under 0.05"}, "ground_state": {"method": "r²SCAN", "program": "dft", "energy_above_hull_meV_per_atom": 5, "magnetic_order": "none"}, "notes_on_the_results": {"notes": ["Without the coupling, neither edge is a threefold level that lies clear of the other bands, so no split-off energy is given.", "Spins at the valence edge: the band's two branches lie within 1 meV of each other. Near Γ they have no splitting that is linear in k, or one with a coefficient under 0.05 eV Å. The fit gives about 0.019, which is too small to be resolved here.", "Spins at the conduction edge: the band's two branches lie within 1 meV of each other. Near Γ they have no splitting that is linear in k, or one with a coefficient under 0.05 eV Å. The fit gives about 0.025, which is too small to be resolved here."]}, "run_times": {"this_property": ["r²SCAN+SOC single point with band energies (8 atoms, 54 k-points, with a search for the band edges over many further k-points): 9 s on 16 vCPUs (AMD EPYC)."]}}